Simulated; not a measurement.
{"formula": "Hf2TaRu5B2", "space_group": "P4/mbm", "property": "electric field gradients and quadrupole couplings", "method": {"name": "r²SCAN", "program": "dft", "known_error": "In our tests on 74 crystals, 83 quadrupole couplings of various elements lay typically 10% from the measured ones, and within 25% four times in five, though small ones can be far off."}, "notes": ["The gradients are for atoms at rest. Vzz is the tensor's principal value of largest size. A coupling is the size of eQVzz/h, for the isotope's tabulated quadrupole moment Q (Stone, IAEA, INDC(NDS)-0833, 2021). A site's number counts its element's sites in the structure's order.", "Spin–orbit coupling is left out, which can move the gradients at and beside Hf and Ta. In our tests it moved some heavy elements' by next to nothing, and Bi's in Bi₂Se₃ by over half."], "caution": "Some of these results are doubtful; see the notes after them.", "values": {"sites": {"Hf": {"Vzz_1e21_V_per_m2": 6.65, "asymmetry": 0.93, "isotope": "177Hf", "quadrupole_coupling_size_MHz": 542, "highest_NQR_line_MHz": 105}, "Ta": {"Vzz_1e21_V_per_m2": -2.65, "asymmetry": 0.0, "isotope": "181Ta", "quadrupole_coupling_size_MHz": 203, "highest_NQR_line_MHz": 43.5}, "Ru1": {"Vzz_1e21_V_per_m2": 7.58, "asymmetry": 0.88, "isotope": "101Ru", "quadrupole_coupling_size_MHz": 84.3, "highest_NQR_line_MHz": 22.7}, "Ru2": {"Vzz_1e21_V_per_m2": 2.88, "asymmetry": 0.94, "isotope": "101Ru", "quadrupole_coupling_size_MHz": 32.1, "highest_NQR_line_MHz": 8.57}, "B": {"Vzz_1e21_V_per_m2": 0.03}}}, "structure": {"cell": {"a": 9.412, "c": 3.083}, "sites": [["Hf", "4g", 0.1759, 0.6759, 0], ["Ta", "2a", 0, 0, 0], ["Ru", "2c", 0, 0.5, 0.5], ["Ru", "8j", 0.0704, 0.2179, 0.5], ["B", "4g", 0.3789, 0.8789, 0]], "relaxed_in": "r²SCAN", "starting_structure": "a calculated one from the Alexandria database"}, "ground_state": {"method": "r²SCAN", "program": "dft", "energy_above_hull_meV_per_atom": 0, "magnetic_order": "none"}, "notes_on_the_results": {"notes": ["By Löwdin's projections, B's p orbital along the axis of Vzz holds 0.88 electrons, and the two across it 0.86 each on average. These counts move charge from anions to cations, so they compare only between sites with like neighbours, and to about 0.03 electron. In our tests an imbalance of under 0.2 electron followed the gradient poorly.", "At Hf, Ta, Ru1 and Ru2, a coarser mesh of k-points may change the gradient by up to a quarter, or by 0.04 × 10²¹ V/m² where it is small.", "At B the asymmetry comes out as 0.97, with Vzz at right angles to c, and 11B's coupling and highest NQR line as 0.033 and 0.019 MHz. Only Vzz is given as a value, and it shows only that the gradient is near zero, since in a metal so small a one may be mostly the k-mesh's noise.", "Where the asymmetry is near 1, Vzz's sign and axis say little."]}, "run_times": {"this_property": ["r²SCAN single point with electric field gradients, 2 runs (20 atoms): 24 s (324 k-points) and 36 s (700 k-points) on 16 vCPUs (Intel Xeon).", "r²SCAN single point (20 atoms, 324 k-points): 29 s on 16 vCPUs (Intel Xeon).", "Together these used 24 vCPU-minutes."]}}